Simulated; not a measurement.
{"formula": "Dy5Tl3", "space_group": "P6_3/mcm", "property": "surface energy and work function", "of": {"face": "(1 0 -1 1)", "termination": "Dy, with DyTl at 0.74 Å beneath it as cut"}, "method": {"name": "r²SCAN on a slab", "program": "our DFT code", "known_error": "In our r²SCAN tests, work functions were 0.2 eV too low on average and up to 0.7 (37 faces of 16 crystals), and five elements' mean surface energies within 21% of measurement; compounds' are untested."}, "notes": ["The surface stress is rough: in our test on one face of a metal, it went from 0.8 to 1.9 N/m with the mesh and the thickness.", "The cut parts a slightly buckled plane of atoms, and a face that ends in the whole plane can have very different values.", "The cut breaks 19.7 Dy–Dy (3.32 to 3.94 Å), 19.7 Dy–Tl (3.14 to 3.64 Å) and 3.3 Tl–Tl (3.75 Å) bonds per nm², for the two new faces together.", "The slab is bare and stoichiometric. A learned potential (PET-OMat) chose its cut and starting positions, from which r²SCAN relaxed it, with its middle held. A reconstruction may have been missed, and no other thickness was tried.", "The values leave out spin–orbit coupling.", "The remaining notes are on the crystal's structure and ground state.", "Dy is calculated as trivalent, with its 4f electrons held in the core, so their moment and levels are left out. Its PAW file is pslibrary's, regenerated with an added f projector that was set by agreement with VASP.", "The ground state's values with spin–orbit coupling are our DFT code's without it, plus the changes that VASP finds in r²SCAN, since our DFT code can't add it with our PAW files that hold 4f electrons in the core."], "values": {"surface_energy_J_per_m2": 1.1, "work_function_eV": 3.29, "tensile_surface_stress_averaged_over_directions_N_per_m": 0.6, "outer_atoms_move_out_from_slab_middle_A": {"Dy": -0.49}}, "structure": {"cell": {"a": 8.959, "c": 6.639}, "sites": [["Dy", "4d", "1/3", "2/3", 0], ["Dy", "6g", 0.2367, 0, 0.25], ["Tl", "6g", 0.5976, 0, 0.25]], "relaxed_in": "r²SCAN", "starting_structure": "a calculated one from the Materials Project", "slab": {"atoms": 48, "thickness_A": 15.1, "surface_cell": {"a": 8.96, "b": 11.15, "gamma": 66.3}}}, "ground_state": {"method": "r²SCAN", "program": "our DFT code", "energy_above_hull_meV_per_atom": 15, "magnetic_order_without_4f_moments": "none"}, "notes_on_the_results": {"notes": ["The remaining notes are on the crystal's structure and ground state.", "Its lanthanide's own metal may have a lower magnetic order or stacking than we have counted, which could raise the energy above the hull slightly.", "In r²SCAN the crystal came out without moments, but a metal with much Dy can have a lower state with weak 5d moments, as the element has. The crystal's height above the hull, if any, would then be slightly too high."]}, "run_times": {"this_property": ["The learned potential PET-OMat, first guess at the structure, which DFT may not use (16 atoms): 9 s on 4 vCPUs (AMD EPYC).", "The learned potential PET-OMat, screening and relaxations of candidate slabs, 4 runs: from 1.7 min (at most 170 atoms, 1 face) to 8.4 min (at most 112 atoms, 12 faces) on 16 vCPUs (AMD EPYC), summing to 14 min.", "Our DFT code, r²SCAN relaxation in a fixed cell, 5 runs (cell with vacuum): from 37 s (32 atoms, 25 k-points, 5 steps) to 2.1 min (32 atoms, 30 k-points, 6 steps) on 16 vCPUs, summing to 6.6 min.", "Our DFT code, r²SCAN single point, 8 runs: from 17 s (16 atoms, 490 k-points) to 2.8 min (48 atoms, 35 k-points, cell with vacuum) on 16 vCPUs (AMD EPYC), summing to 9.1 min.", "Together these used 8.0 vCPU-hours.", "These runs were for 5 cuts of its faces together."]}}